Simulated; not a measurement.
{"formula": "Ba2YAuO6", "space_group": "Fm-3m", "property": "Raman spectrum", "method": {"name": "harmonic modes at Γ, from force constants, Born charges and Raman tensors by perturbation theory in r²SCAN, with Placzek's formula for a powder's areas at 532 nm and 300 K, off resonance", "program": "The DFT code, with our own scripts for the modes, their symmetries and their areas", "known_error": "In our tests on 40 insulators, half of 110 measured Raman lines were met within 1.4%, and nine in ten within 7%; the line of largest area was the one that is measured strongest in 8 of 10 crystals (whose spectra we took from memory), and no efficiency was set against a measured one."}, "notes": ["Strongest means of largest area. Widths aren't calculated, and a narrow line may stand taller.", "Only a few kinds of bond are examined in naming a mode's motion, so it may also stretch others.", "The values leave out spin–orbit coupling.", "The remaining notes are on the crystal's structure and ground state.", "In our tests on compounds of Rh, Ir, Pd, Pt or Au with oxygen or a halogen, the gap in r²SCAN was typically 30 to 50% narrower than HSE06's, which may itself be too wide."], "caution": "Some of these results are doubtful; see the notes after them.", "values": {"lines_allowed_by_symmetry": 4, "strongest_line_cm-1": 659, "strongest_line_percent_of_area": 56, "strongest_line_efficiency_1e-9_per_cm_per_sr": 3800, "total_efficiency_1e-9_per_cm_per_sr": 6800, "lines": [{"frequency_cm-1": 103, "symmetry": "T2g", "area_percent_of_strongest": 6, "kinetic_energy_and_motion": "Ba 99%"}, {"frequency_cm-1": 315, "symmetry": "T2g", "area_percent_of_strongest": 12, "kinetic_energy_and_motion": "O 99%"}, {"frequency_cm-1": 659, "symmetry": "Eg", "area_percent_of_strongest": 100, "kinetic_energy_and_motion": "O 100%; stretches Au–O"}, {"frequency_cm-1": 728, "symmetry": "A1g", "area_percent_of_strongest": 61, "kinetic_energy_and_motion": "O 100%; stretches Au–O"}], "optical_modes_by_where_symmetry_allows_them": {"Raman": "A1g + Eg + 2T2g", "infrared": "4T1u", "neither Raman nor infrared": "T1g + T2u"}, "mean_electronic_permittivity": 5.24}, "structure": {"cell": {"a": 8.388}, "sites": [["Ba", "8c", 0.25, 0.25, 0.25], ["Y", "4a", 0, 0, 0], ["Au", "4b", 0.5, 0.5, 0.5], ["O", "24e", 0.2622, 0, 0]], "relaxed_in": "r²SCAN", "starting_structure": "a calculated one from the Open Quantum Materials Database"}, "ground_state": {"method": "r²SCAN", "program": "dft", "energy_above_hull_meV_per_atom": 0, "magnetic_order": "none"}, "notes_on_the_results": {"notes": ["With a least direct gap of only 2.14 eV in r²SCAN, the Raman strengths are rough, and in our test a gap of 1.2 eV gave ZnO the wrong strongest line. They grow fast as a gap narrows, so any error in the gap shows in them, and a laser of 2.33 eV that is near the real gap, or above it, gives other strengths, by resonance.", "A separate calculation of its harmonic spectrum, by frozen waves, found no imaginary mode at its own wavevectors."]}, "run_times": {"this_property": ["r²SCAN DFPT Γ-point phonons, permittivity and Born charges with their ground state (10 atoms, 5×5×5 k-mesh, 7×7×7 k-mesh for the density and further k-points of its own for the field's response): 47 s on 16 vCPUs (Intel Xeon).", "r²SCAN DFPT Raman tensors and χ⁽²⁾ with their ground state (10 atoms, 4×4×4 k-mesh, 8×8×8 k-mesh for the density and further k-points of its own for the field's response): 2.4 min on 16 vCPUs (Intel Xeon).", "Together these used 51 vCPU-minutes."]}}